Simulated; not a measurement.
{"formula": "Sc2Mn4Fe3C3", "space_group": "C2/c", "property": "electric field gradients and quadrupole couplings", "method": {"name": "r²SCAN", "program": "dft", "known_error": "In our tests on 74 crystals, none a known magnet or with a U, 83 quadrupole couplings lay typically 10% from the measured ones, but small ones can be far off, and in four salts with nearly degenerate d orbitals Fe's Mössbauer splittings were mostly 1.6 to 3 times too large."}, "notes": ["The gradients are for atoms at rest. Vzz is the tensor's principal value of largest size. A coupling is the size of eQVzz/h, for the isotope's tabulated quadrupole moment Q (Stone, IAEA, INDC(NDS)-0833, 2021). A site's number counts its element's sites in the structure's order.", "The gradients are those of the magnetic state, whose order, uneven filling of the orbitals or slight distortion can give a site a gradient or an asymmetry that the structure's symmetry forbids. Where it makes a site's atoms differ, the largest is given. An NQR line leaves out the hyperfine field of that order, which would split it.", "The remaining notes are on the crystal's structure and ground state.", "r²SCAN puts the magnetic metals Cr, Fe and Co too low in energy beside many of their compounds, so one that has been made can seem unstable, most of all where that element is among its competing phases.", "r²SCAN can give a metal moments that are too large, or that the real one lacks, and can choose the wrong order."], "caution": "Some of these results are doubtful; see the notes after them.", "values": {"sites": {"Sc": {"Vzz_1e21_V_per_m2": -1.37, "asymmetry": 0.85, "Vzz_axis": "at 24° to its shortest bond (to C)", "isotope": "45Sc", "quadrupole_coupling_size_MHz": 7.3, "highest_NQR_line_MHz": 1.44}, "Mn1": {"Vzz_1e21_V_per_m2": -2.57, "asymmetry": 0.71, "isotope": "55Mn", "quadrupole_coupling_size_MHz": 20.5, "highest_NQR_line_MHz": 5.69}, "Mn2": {"Vzz_1e21_V_per_m2": -2.57, "asymmetry": 0.79, "isotope": "55Mn", "quadrupole_coupling_size_MHz": 20.5, "highest_NQR_line_MHz": 5.61}, "Fe1": {"Vzz_1e21_V_per_m2": -4.89, "asymmetry": 0.56}, "Fe2": {"Vzz_1e21_V_per_m2": -5.82, "asymmetry": 0.39}, "C1": {"Vzz_1e21_V_per_m2": 0.7, "asymmetry": 0.23}, "C2": {"Vzz_1e21_V_per_m2": 0.84, "asymmetry": 0.45}}}, "structure": {"cell": {"a": 8.834, "b": 5.122, "c": 12.813, "beta": 103.8}, "sites": [["Sc", "8f", 0.04, 0.0814, 0.8791], ["Mn", "8f", 0.1094, 0.4053, 0.0772], ["Mn", "8f", 0.2293, 0.4215, 0.4229], ["Fe", "4e", 0, 0.4195, 0.25], ["Fe", "8f", 0.2476, 0.1611, 0.2513], ["C", "4c", 0.25, 0.25, 0], ["C", "8f", 0.0887, 0.2662, 0.5001]], "relaxed_in": "r²SCAN", "starting_structure": "a calculated one from the Open Quantum Materials Database"}, "ground_state": {"method": "r²SCAN", "program": "dft", "energy_above_hull_meV_per_atom": 68, "magnetic_order": "antiferromagnetic"}, "notes_on_the_results": {"notes": ["At Mn1, Mn2, Fe1, Fe2, C1 and C2, a coarser mesh of k-points may change the gradient by up to a quarter, or by 0.04 × 10²¹ V/m² where it is small.", "Where the asymmetry is near 1, Vzz's sign and axis say little."]}, "run_times": {"this_property": ["r²SCAN single point with electric field gradients, 2 runs (24 atoms, spin-polarised): 6.8 min (300 k-points) and 13 min (672 k-points) on 16 vCPUs (Intel Xeon)."]}}